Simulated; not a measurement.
{"formula": "LaYPtZn", "space_group": "Amm2", "property": "relaxed structure and formation energy", "method": {"name": "r²SCAN", "program": "our DFT code", "known_error": "On alloys and other crystals with few anions or none in our tests, it missed measured formation enthalpies by 0.05 eV per atom and volumes by 1.5% on average. Its competing phases and elements may have used any of our builds. Put on one zero, their energies agreed within 0.13 meV per atom in nine of ten, but about one magnetic run in fifty ended in another state."}, "notes": ["A learned potential took the relaxation's first steps, and DFT finished it. No distortion of lower symmetry was looked for, except any that an order of spins or orbitals brings, so the crystal may be unstable against one.", "The values with spin–orbit coupling rest on a further run, with no atom moved. All the others leave it out. In our tests on six compounds, our DFT code and VASP differed by 0.01 eV per atom on average in the coupling's effect on the formation energy.", "The hull is built from a list of measured and predicted phases of these elements, in the same method. Most of those were relaxed by a learned potential and then loosely by DFT, which in a few left the potential's cell as it was.", "In our tests the cohesive energies of 22 transition metals missed by 0.4 eV per atom on average, and a compound carries its elements' errors in proportion.", "The states at the Fermi level are averaged over about 0.1 eV.", "Our list of phases has no other structure of this formula, so none was compared."], "structure": {"cell": {"a": 4.529, "b": 4.003, "c": 10.822}, "sites": [["La", "2a", 0, 0, 0], ["Y", "2b", 0.5, 0, 0.2793], ["Pt", "2a", 0, 0, 0.7173], ["Zn", "2b", 0.5, 0, 0.5734]], "relaxed_in": "r²SCAN", "before_relaxation": {"source": "a calculated one from the Alexandria database", "space_group": "Amm2", "cell": {"a": 4.553, "b": 3.981, "c": 10.913}, "sites": [["La", "2a", 0, 0, 0], ["Y", "2b", 0.5, 0, 0.2812], ["Pt", "2a", 0, 0, 0.7179], ["Zn", "2b", 0.5, 0, 0.5723]]}}, "values": {"formation_energy_eV_per_atom": -0.794, "energy_above_hull_meV_per_atom": 60, "cohesive_energy_eV_per_atom": 4.6, "band_gap_eV": 0.0, "states_at_fermi_level_per_eV_per_atom": 0.88, "unenhanced_sommerfeld_coefficient_mJ_per_K2_per_mol_of_atoms": 2.08, "density_g_per_cm3": 8.26, "volume_Å3_per_atom": 24.53, "magnetic_order": "none", "formation_energy_with_spin_orbit_eV_per_atom": -0.784, "band_gap_with_spin_orbit_eV": 0.0, "states_at_fermi_level_with_spin_orbit_per_eV_per_atom": 0.88, "dimensions_of_bonding": 3, "is_polar": true, "nearest_neighbours_Å": {"Pt–Zn": 2.75, "Y–Zn": 3.0, "La–Pt": 3.06}, "neighbours": {"La": "3 Pt (1 at 3.06 and 2 at 3.09 Å), 4 Zn at 3.13 Å, 6 Y (2 at 3.78 and 4 at 3.85 Å) and 2 La at 4.00 Å", "Y": "3 Zn (2 at 3.00 and 1 at 3.18 Å), 4 Pt at 3.10 Å and 6 La (2 at 3.78 and 4 at 3.85 Å)", "Pt": "2 Zn at 2.75 Å (111° apart), 3 La (1 at 3.06 and 2 at 3.09 Å) and 4 Y at 3.10 Å", "Zn": "2 Pt at 2.75 Å, 3 Y (2 at 3.00 and 1 at 3.18 Å) and 4 La at 3.13 Å"}, "lowest_mixture_of_other_formulas": [{"formula": "YZn2", "space_group": "Imma", "share_of_atoms": 0.375, "formation_energy_eV_per_atom": -0.453, "structure_is_by_analogy": true}, {"formula": "La2Y3Pt4", "space_group": "P2_1/c", "share_of_atoms": 0.375, "formation_energy_eV_per_atom": -1.214, "structure_is_from": "Alexandria"}, {"formula": "La7Pt3", "space_group": "P6_3mc", "share_of_atoms": 0.185, "formation_energy_eV_per_atom": -0.844, "structure_is_from": "the Materials Project"}, {"formula": "La4Pt3", "space_group": "R-3c", "share_of_atoms": 0.065, "formation_energy_eV_per_atom": -1.126, "structure_is_from": "Alexandria"}], "energy_above_that_mixture_meV_per_atom": 60}, "notes_on_the_results": {"notes": ["The formation energy is relative to double hcp La, hcp Y (ferromagnetic in r²SCAN, unlike the real metal; the moments lower that metal by about 40 meV per Y atom), fcc Pt and hcp Zn.", "No lower state came from starting with parallel or opposed spins."]}, "run_times": {"relaxation_and_ground_state": ["The learned potential PET-MAD, first guess at the structure, which DFT may not use (4 atoms): 35 s on 4 vCPUs (AMD EPYC).", "Our DFT code, r²SCAN single point, 13 runs: from 11 s (4 atoms, 320 k-points, light settings) to 3.4 min (8 atoms, 160 k-points, spin-polarised, light settings) on 4 vCPUs (Intel Xeon), summing to 9.7 min.", "Our DFT code, r²SCAN single point, 2 runs (8 atoms, 192 k-points, spin-polarised, light settings): 9 to 26 s each on 16 vCPUs.", "Our DFT code, r²SCAN relaxation (4 atoms, 420 k-points, 5 steps): 26 s on 4 vCPUs (Intel Xeon).", "Our DFT code, r²SCAN relaxation (4 atoms, 2,160 k-points, 4 steps): 15 s on 16 vCPUs (AMD EPYC).", "Our DFT code, r²SCAN single point with band energies (4 atoms, 480 k-points, bands at 358 k-points): 35 s on 4 vCPUs (Intel Xeon).", "Our DFT code, r²SCAN single point with density of states (4 atoms, 1,755 k-points): 74 s on 4 vCPUs (Intel Xeon).", "Our DFT code, r²SCAN+SOC single point with density of states (4 atoms, 1,755 k-points): 23 s on 16 vCPUs (AMD EPYC).", "Together these used 69 vCPU-minutes."]}}